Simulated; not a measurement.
{"film": "amorphous In–Ga–Zn oxide (In:Ga:Zn = 10:1:1)", "defect": "one added H", "method": "Plane-wave PAW DFT in VASP 6.6.1, with the potentials In_d, Ga_d_GW, Zn, O and H, at 450 eV, in a periodic amorphous cell of about 72 metal atoms, made self-consistent at the one k-point (¼, ¼, ¼). Each run begins with a rough one in PBEsol, which in a charged cell gives a BRMIX warning, as it starts from neutral atoms. Every run is a single point at a structure that r²SCAN relaxed in our DFT code, in a cell that a learned potential had quenched. A defect's structure is a minimum from a search about one site. It needn't be the lowest there, nor its charge the stable one. The cell has one defect for about 100 O, and a uniform background cancels any charge. Its O are matched to the perfect film's by the least movement, which also names any vacant site, and a distance from the defect is from the nearest of that site and its H. r²SCAN and LAK are meta-GGAs, and HSE06 is a screened hybrid. A shift is a core electron's binding energy, as XPS sees it, less its element's mean in the perfect cell. An initial-state shift has no hole, and is that of the depth of r²SCAN's 1s level, for the metals too. A shift with the hole comes from the cost in total energy of taking an electron from one atom's O 1s, In 3d, Ga 2p or Zn 2p shell and out of the cell, while the valence electrons relax, without spin, and the atoms and the other core electrons are held. That cost less the 1s level's depth is set against its mean over eight O, or two atoms of that metal, drawn at random from the perfect cell, and the difference is added to the initial-state shift. A defect's cell is aligned with the perfect one on the levels of the half of the atoms that lie furthest from the defect. The atoms described are any hydroxyl's O, the nearest metal to any H on metal and, where electrons are trapped, the nearby metal or pair of metals whose spheres gain most s electrons in r²SCAN. Beside an H, those must also match the metals that hold the electrons in our DFT code. If that leaves no O or no metal, the most changed one is added, which is that within 4 Å whose 1s level the defect moves most, up or down. In, Ga and Zn count as bonded to O within 2.65, 2.35 and 2.5 Å, and to H within 2.45, 2.2 and 2.25, and H to O within 1.3.", "film's_making": "The film is modelled by 7 cubic, periodic and stoichiometric cells of 177 atoms, with no surface and no hydrogen of their own. A learned potential cooled each from a melt, at 30 K/ps from 1,900 to 700 K, at no pressure. Most compositions were cooled more slowly, but those like this one then tend to crystallise. 1 more of this film's cells was dropped for beginning to crystallise. r²SCAN relaxed the cells to zero pressure, though a cube keeps a shear stress of about 1 GPa, and aged them: it put a vacancy (neutral, and +2) or a proton at each O, or a hydride beside each metal atom, relaxed, undid that and relaxed again, and kept any form that was over 0.04 eV lower with no O–O or metal–metal bond. A wider search can still find lower ones. A sputtered or ALD film isn't made so, and its structure may differ.", "known_errors": "An initial-state shift can have the wrong sign beside a defect: in our first 450 or so defects, r²SCAN's hole added 0.4 to 1.0 eV at a hydroxyl, and took 0.3 to 1.0 eV from a metal with trapped electrons, 0.2 ± 0.1 from a hydride's metal and 0.1 ± 0.2 from an O beside a vacancy. Beside a charged defect that was alone, with no free carriers, the shifts would be roughly 0.2 eV higher for each positive charge and lower for each negative one, which can be 100% of them, and that isn't added. The few drawn atoms leave the zero of the shifts with a hole unsure by about 0.04 eV, or 8% of a shift of 0.5 eV. In five defects' cells, a cutoff of 600 eV or four k-points moved r²SCAN's shifts by at most 0.01 eV, or 2% of their mean size. Between gases, such shifts were within about 5% of those of PySCF with all electrons, though each metal had only two or three gases. No larger cell was tried, and no second code has repeated a film.", "lab_check": "Against hydroxyls' measured O 1s shifts in eight crystalline hydroxides and oxyhydroxides, r²SCAN's were 14% (0.16 eV) off on average, mostly too small, which passes our bar of 25%. LAK's and HSE06's were 12% off. In amorphous InGaZnO₄, ZnGa₂O₄ and ZnAl₂O₄, seven separations of O 1s from a metal's line, less the same in that metal's own oxide, were 92% (0.23 eV) off in r²SCAN, which misses that bar, though the sources themselves scatter by 0.1 to 0.3 eV. The shifts of metal–metal bonds in GaSe and InSe had the right sign and were 33% too small, but are too few for a test. No shift at a vacancy or a hydride was checked.", "series": "XPS shifts: added H atoms in amorphous In–Ga–Zn oxide (In:Ga:Zn = 10:1:1)", "cell": {"name": "cell 4, site 170", "atoms_with_no_defect": "In60 Ga6 Zn6 O105", "side_Å": 13.36, "film's_density_g/cm³": 6.57}, "charge": "+1", "hydrogen_is": "a hydroxyl", "atoms_within_4_Å_of_the_defect_or_described_below,_by_their_numbers_in_this_cell,_xyz_in_Å": "H 177: 0.00 0.00 0.00; O 170: 0.30 -0.13 0.93; O 161: 0.29 -0.36 -1.69; Ga 60: 2.00 -0.56 -1.10; In 5: -1.09 0.46 2.36; O 143: -2.55 0.86 0.58; In 57: 1.99 1.12 1.77; O 154: 2.83 0.77 -0.14; In 42: -2.87 -0.73 -0.78; O 124: -1.82 -2.32 -1.38; O 140: -2.20 0.75 -2.30; In 58: 0.11 1.33 -3.02; O 77: -0.47 2.88 -1.79; In 22: -2.27 2.38 -0.95; O 73: 1.22 3.02 1.09; O 145: 2.65 -2.24 -0.64; In 1: -0.63 -1.82 -3.09; O 159: 2.49 -0.95 2.53; O 127: -0.72 -1.65 3.25; In 53: 1.38 3.46 -0.95; O 78: 0.79 0.88 3.67; In 32: -0.70 -3.78 -0.47; In 43: 2.40 -2.70 1.44; O 133: 2.12 2.17 -2.45; O 144: -1.36 2.48 2.82", "about_this_form": ["A wider search in r²SCAN has since found a lower form at this site and charge.", "The film doesn't go back once this defect is undone, so its changes include a lasting rearrangement."], "atoms": [{"line": "O 1s of atom 170", "is": "a hydroxyl's O", "neighbours_(and_how_many_O_each_metal_has)": "In at 2.07 Å (6 O), In at 2.26 Å (6 O); H at 0.984 Å", "from_the_defect_Å": 0.98, "in_the_perfect_film": "In at 2.08 Å (5 O), In at 2.14 Å (6 O), In at 2.25 Å (6 O)", "moved_from_there_Å": 1.98, "initial-state_shift_in_r²SCAN_eV": 0.46, "of_which_the_change_from_the_perfect_film_eV": 0.62, "shift_with_the_hole_eV": {"r²SCAN": 1.2, "LAK": 1.35, "HSE06": 1.22}}, {"line": "In 3d of atom 32", "is": "the most changed metal within 4 Å", "neighbours": "O at 2.06, 2.09, 2.12, 2.15 and 2.17 Å; nearest metal In at 3.23 Å", "from_the_defect_Å": 3.88, "in_the_perfect_film": "O at 2.04, 2.14, 2.16, 2.18, 2.19 and 2.40 Å; nearest metal In at 3.19 Å", "moved_from_there_Å": 0.22, "initial-state_shift_in_r²SCAN_eV": 0.13, "of_which_the_change_from_the_perfect_film_eV": 0.61, "shift_with_the_hole_eV": {"r²SCAN": 0.15, "LAK": 0.13, "HSE06": 0.18}}], "other_atoms_within_4_Å": {"columns": "the atom (and its neighbours), its distance from the defect in Å, its initial-state shift in r²SCAN, and the change in that from the perfect film, in eV", "rows": ["O 161 (In2Ga) 1.75 -0.12 0.10", "Ga 60 (4 O) 2.35 -0.14 -0.03", "In 5 (6 O) 2.64 0.09 -0.10", "O 143 (In4) 2.75 0.60 0.10", "In 57 (6 O, was 5 O) 2.89 -0.24 -0.13", "O 154 (In2Ga) 2.94 -0.51 -0.22", "In 42 (5 O) 3.06 0.02 -0.02", "O 124 (In3) 3.26 -0.14 0.43", "O 140 (In4) 3.27 0.01 0.00", "In 58 (6 O) 3.30 -0.21 -0.03", "O 77 (In3) 3.42 -0.40 -0.05", "In 22 (5 O) 3.42 0.09 0.03", "O 73 (In3) 3.44 -0.10 -0.02", "O 145 (In2GaZn) 3.53 0.22 0.02", "In 1 (6 O) 3.64 -0.04 0.10", "O 159 (In4) 3.67 -0.06 -0.04", "O 127 (In3Zn) 3.72 0.43 0.07", "In 53 (5 O) 3.84 -0.24 -0.18", "O 78 (In5, was In4) 3.86 -0.10 0.30", "In 43 (5 O) 3.89 0.36 0.27", "O 133 (In4) 3.90 -0.36 -0.01", "O 144 (In3, was In3Zn) 4.00 -0.46 0.06"]}, "initial-state_shifts_in_r²SCAN_of_the_cell's_104_O_other_than_a_hydroxyl's": {"mean_change_from_the_perfect_film_of_the_13_within_4_Å_eV": 0.06, "greatest_eV": {"here": 0.87, "at_the_same_sites_in_the_perfect_film": 0.85}, "number_over_+0.8_eV": {"here": 1, "at_the_same_sites_in_the_perfect_film": 1}}, "rough_addition_to_the_shifts_beside_the_defect_if_it_were_alone,_with_no_background_or_free_carriers,_as_a_point_charge_in_the_film's_calculated_static_permittivity_eV": 0.17, "mean_seconds_for_one_hole_on_16_vCPUs,_with_the_last_two_starting_from_r²SCAN's_orbitals": {"the start in PBEsol": 202, "r²SCAN": 328, "LAK": 404, "HSE06": 2404}, "run_times": ["r²SCAN ground state, with core levels and field gradients, in VASP, 2 runs (177 to 178 atoms): 527 to 661 s each on 16 vCPUs (Intel Xeon).", "single points with a core hole in r²SCAN, then LAK, then HSE06, in VASP, 2 runs (178 atoms): 3,337 to 3,345 s each on 16 vCPUs (Intel Xeon).", "LAK ground state, with core levels and field gradients, in VASP (178 atoms): 662 s on 16 vCPUs (Intel Xeon).", "HSE06 ground state, with core levels and field gradients, in VASP (178 atoms): 3,379 s on 16 vCPUs (AMD EPYC)."]}